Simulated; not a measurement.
{"formula": "Sc0.754Y0.246N", "space_group": "Fm-3m", "property": "random alloy", "of": {"alloy": "Sc1-xYxN", "x": 0.246}, "method": {"name": "r²SCAN on a special quasirandom cell of 130 atoms, at 0 K and without the entropy of mixing; the gap is HSE06's without spin–orbit coupling, self-consistent on one k-point, plus what a dense mesh adds in the end members, and with degenerate band edges averaged", "program": "The DFT code, and icet 4.0 for the arrangement", "known_error": "In our tests on 27 semiconductors to which it gave under 1 eV, HSE06 missed the measured gap by 0.2 eV on average; in 15 alloys, mostly of tetrahedral semiconductors, its bowing was 0.2 eV off on average."}, "notes": ["The distances are means over each shared site's 6 nearest atoms.", "The formation energy is relative to hcp Sc (ferromagnetic in r²SCAN, unlike the real metal; the moments lower it by about 40 meV per atom), hcp Y (ferromagnetic in r²SCAN, unlike the real metal; the moments lower it by about 40 meV per atom) and N₂ molecules.", "Our list of phases has no other structure of this formula, so none was compared."], "structure": {"cell": {"a": 4.605}, "sites": [[{"Sc": 0.754, "Y": 0.246}, "4a", 0, 0, 0], ["N", "4b", 0.5, 0.5, 0.5]], "relaxed_in": "r²SCAN", "starting_structure": "one between the relaxed ScN and YN, both begun in the structure of ScN, which is a measured one from the Crystallography Open Database"}, "values": {"band_gap_eV": 0.99, "band_gap_with_spin_orbit_eV": 0.98, "gap_type": "indirect", "valence_top_at": "Γ", "conduction_bottom_at": "X", "least_direct_gap_at_the_points_calculated_eV": 1.82, "bowing_at_this_x_eV": -0.14, "end_members_gaps_in_this_structure_eV": {"ScN": 0.92, "YN": 1.1}, "mixing_energy_meV_per_atom": 51.7, "interaction_parameter_eV_per_shared_site": 0.557, "formation_energy_eV_per_atom": -2.074, "density_g_per_cm3": 4.75, "volume_Å3_per_atom": 12.21, "volume_above_vegards_law_percent": 0.6, "mean_nearest_neighbour_distances_Å": {"Sc–N": 2.29, "Y–N": 2.36}}, "ground_state": {"method": "r²SCAN", "program": "dft", "energy_above_hull_meV_per_atom": 52}, "notes_on_the_results": {"notes": ["The structure is the supercell's average, in ScN's symmetry, and the atoms lie up to 0.12 Å from its sites. A learned potential took the relaxation's first steps, and DFT finished it."]}, "run_times": {"this_property": ["r²SCAN single point, 10 runs (2 atoms): from 2 s (7×7×7 k-mesh, spin-polarised) to 6 s (520 k-points) on 4 vCPUs (AMD EPYC), summing to 34 s.", "r²SCAN relaxation, 2 runs (2 atoms, 9×9×9 k-mesh, 4 steps): 2 to 5 s each on 4 vCPUs (AMD EPYC).", "r²SCAN relaxation (130 atoms, 2×2×2 k-mesh, 4 steps): 90 s on 16 vCPUs (AMD EPYC).", "r²SCAN single point with band energies, 6 runs (2 atoms): from 2 s (10×10×10 k-mesh, bands at 12 k-points) to 4 s (65 k-points, bands at 2 k-points) on 4 vCPUs (AMD EPYC), summing to 21 s.", "r²SCAN single point with band energies (130 atoms, 1 k-point, bands at 4 k-points): 33 s on 16 vCPUs (AMD EPYC).", "The learned potential PET-MAD, first guess at the structure, which DFT may not use (2 atoms): 16 s on 4 vCPUs (AMD EPYC).", "The learned potential PET-MAD, relaxations of the shaken end members, with the choice of their supercell (130 atoms): 33 s on 4 vCPUs (Intel Xeon).", "HSE06 single point with band energies, 4 runs (2 atoms, bands at 2 k-points): from 5 s to 10 s (both of those: 65 k-points) on 16 vCPUs (AMD EPYC), summing to 33 s.", "icet and the learned potential PET-MAD, search for a special quasirandom structure, and its relaxation to start DFT from (130 atoms): 28 s on 4 vCPUs (Intel Xeon).", "r²SCAN+SOC single point with band energies, 2 runs (2 atoms, 65 k-points, bands at 2 k-points): 5 to 6 s each on 4 vCPUs (AMD EPYC).", "HSE06 single point with unfolded bands (130 atoms, 1 k-point, bands at 2 k-points): 25 min on 16 vCPUs (AMD EPYC).", "Together these used 7.5 vCPU-hours.", "Its runs, timed or not, include those on its pure end members."]}}